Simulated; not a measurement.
{"formula": "Co(O2)F4", "space_group": "P-1", "property": "band gap", "method": {"name": "HSE06, without phonons or spin–orbit coupling", "program": "dft", "known_error": "In our tests on 44 magnetic insulators of 3d metals, HSE06 missed the measured gap, mostly an edge of absorption, by 0.7 eV on average, and was usually too wide."}, "notes": ["Those differ slightly, which adds to the error of any difference between the runs, and can by itself fail a check.", "Whether the gap is direct is judged in the zone of the magnetic cell, which is twice as large as the crystal's primitive cell and folds its bands.", "HSE06 can hold up moments and open a false gap in a compound that is really a metal, as many with one d electron or a mixed valence are.", "The remaining notes are on the crystal's structure and ground state.", "r²SCAN+U+rVV10 can choose the wrong magnetic order, or give one to a crystal that really has none."], "caution": "The crystal's structure or ground state is in some doubt; see the notes after the results.", "values": {"band_gap_eV": 0.14, "gap_type": "indirect, but nearly direct", "least_direct_gap_eV": 0.16, "sizes_of_the_largest_moments_within_atomic_spheres_μB": {"Co": 2.95, "O": 0.37}}, "structure": {"cell": {"a": 3.004, "b": 4.834, "c": 6.182, "alpha": 90.49, "beta": 96.51, "gamma": 104.91}, "sites": [["Co", "1a", 0, 0, 0], ["O", "2i", 0.4122, 0.3828, 0.4696], ["F", "2i", 0.0024, 0.1494, 0.7422], ["F", "2i", 0.3746, 0.7539, 0.9088]], "relaxed_in": "r²SCAN+U+rVV10 (U = 2.3 eV on Co)", "starting_structure": "a calculated one from the Alexandria database"}, "ground_state": {"method": "r²SCAN+U+rVV10", "program": "dft", "energy_above_hull_meV_per_atom": 0, "band_gap_eV": 0.0, "magnetic_order": "antiferromagnetic", "kind_of_order_is_decided_in_this_method": false}, "notes_on_the_results": {"notes": ["The remaining notes are on the crystal's structure and ground state.", "The magnetic order is undecided, since the lowest states are too close to rank with confidence.", "The crystal's O₂ or O₃ groups have unpaired electrons, which r²SCAN+U+rVV10 spreads into a band. The superoxides of K, Rb and Cs are really insulators (Kováčik et al., 2012, arXiv:1206.1423), and this crystal may well be one too."]}, "run_times": {"this_property": ["HSE06 single point with band energies, 5 runs (14 atoms, 96 k-points, spin-polarised): from 68 s (bands at 10 k-points) to 91 s (bands at 15 k-points) on 16 vCPUs (AMD EPYC), summing to 6.5 min.", "PBEsol+U single point, 2 runs (14 atoms, 18 k-points, spin-polarised): 6 to 7 s each on 4 vCPUs (AMD EPYC).", "PBEsol+U search for the lowest filling of the orbitals (14 atoms, 18 k-points, spin-polarised, light settings): 36 s on 4 vCPUs (AMD EPYC).", "HSE06 single point with band energies (14 atoms, 96 k-points, bands at 10 k-points, spin-polarised): 18 min on 16 vCPUs (AMD EPYC).", "Together these used 6.5 vCPU-hours."]}}